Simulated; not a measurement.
{"formula": "CdFeTeO6", "space_group": "P4_2nm", "property": "relaxed structure and formation energy", "method": {"name": "r²SCAN+U (U = 2.5 eV on Fe)", "program": "dft", "known_error": "On oxides and halides with a U in our tests, it missed measured formation enthalpies by 0.03 eV per atom and volumes by 1% on average. Its competing phases and elements may have used any of our builds. Put on one zero, their energies agreed within 0.13 meV per atom in nine of ten, but about one magnetic run in fifty ended in another state."}, "notes": ["A learned potential took the relaxation's first steps, and DFT finished it. No distortion of lower symmetry was looked for, except any that an order of spins or orbitals brings, so the crystal may be unstable against one.", "The values with spin–orbit coupling rest on a further run, with no atom moved and the spins started along c. All the others leave it out.", "The hull is built from a list of measured and predicted phases of these elements, in the same method. Most of those were relaxed by a learned potential and then loosely by DFT, which in a few left the potential's cell as it was.", "The energies of the metals with a U, and of O₂, F₂ and Cl₂, each have a shift that is fitted to measured formation enthalpies.", "A label such as O1 counts that element's sites, in the structure's order.", "The formation energy is relative to hcp Cd, Fe's fitted energy, trigonal Te and O₂'s fitted energy.", "Our list of phases has no other structure of this formula, so none was compared.", "r²SCAN+U can choose the wrong magnetic order, or give one to a crystal that really has none."], "caution": "Some of these results are doubtful; see the notes after them.", "structure": {"cell": {"a": 4.754, "c": 9.417}, "sites": [["Cd", "2a", 0, 0, 0], ["Fe", "2a", 0, 0, 0.3295], ["Te", "2a", 0, 0, 0.6676], ["O", "4c", 0.1743, 0.1743, 0.5018], ["O", "4c", 0.2014, 0.2014, 0.8106], ["O", "4c", 0.2124, 0.2124, 0.1792]], "relaxed_in": "r²SCAN+U (U = 2.5 eV on Fe)", "before_relaxation": {"source": "a calculated one from the Alexandria database", "space_group": "P4_2nm", "cell": {"a": 4.838, "c": 9.557}, "sites": [["Cd", "2a", 0, 0, 0], ["Fe", "2a", 0, 0, 0.3294], ["Te", "2a", 0, 0, 0.6648], ["O", "4c", 0.1754, 0.1754, 0.5028], ["O", "4c", 0.2018, 0.2018, 0.8084], ["O", "4c", 0.2142, 0.2142, 0.1811]]}}, "values": {"formation_energy_eV_per_atom": -1.217, "energy_above_hull_meV_per_atom": 141, "band_gap_eV": 0.0, "states_at_fermi_level_per_eV_per_atom": 0.27, "unenhanced_sommerfeld_coefficient_mJ_per_K2_per_mol_of_atoms": 0.63, "density_g_per_cm3": 6.11, "volume_Å3_per_atom": 11.82, "magnetic_order": "antiferromagnetic", "kind_of_order_is_decided_in_this_method": false, "net_moment_μB_per_formula_unit": 0.0, "formation_energy_with_spin_orbit_eV_per_atom": -1.208, "band_gap_with_spin_orbit_eV": 0.0, "states_at_fermi_level_with_spin_orbit_per_eV_per_atom": 0.27, "dimensions_of_bonding": 3, "is_polar": true, "nearest_neighbours_Å": {"Te–O": 1.91, "Fe–O": 2.0, "Cd–O": 2.19}, "neighbours": {"Cd": "6 O (2 at 2.19, 2 at 2.21 and 2 at 2.24 Å) [CdO₆ octahedron, angles 74 to 103°]", "Fe": "6 O (2 at 2.00, 2 at 2.01 and 2 at 2.02 Å) [FeO₆ octahedron, angles 72 to 99°]", "Te": "6 O (2 at 1.91, 2 at 1.94 and 2 at 1.95 Å) [TeO₆ octahedron, angles 74 to 98°]", "O1": "1 Te at 1.95 Å, 1 Fe at 2.00 Å and 1 Cd at 2.19 Å", "O2": "1 Te at 1.91 Å, 1 Fe at 2.02 Å and 1 Cd at 2.24 Å", "O3": "1 Te at 1.94 Å, 1 Fe at 2.01 Å and 1 Cd at 2.21 Å"}, "shortest_distances_of_other_pairs_Å": {"Cd–Fe": 3.1}, "lowest_mixture_of_other_formulas": [{"formula": "Fe2TeO6", "space_group": "P4_2/mnm", "share_of_atoms": 0.5, "formation_energy_eV_per_atom": -1.507, "structure_is_from": "the Materials Project"}, {"formula": "Cd3TeO6", "space_group": "R-3", "share_of_atoms": 0.278, "formation_energy_eV_per_atom": -1.404, "structure_is_from": "OQMD"}, {"formula": "CdTeO4", "space_group": "Pbcn", "share_of_atoms": 0.167, "formation_energy_eV_per_atom": -1.288, "structure_is_by_analogy": true}, {"formula": "O2", "share_of_atoms": 0.056}], "energy_above_that_mixture_meV_per_atom": 141}, "notes_on_the_results": {"notes": ["The states at the Fermi level are averaged over about 0.1 eV. Its bands overlap so little that this average may be what gives it most of them, so they and the Sommerfeld coefficient are only rough.", "Through its 6 O, Cd shares edges with 1 Fe and 1 Te, and corners with 4 Fe and 4 Te. Through its 6 O, Fe shares edges with 1 Cd and 1 Te, and corners with 4 Cd and 4 Te. Through its 6 O, Te shares edges with 1 Cd and 1 Fe, and corners with 4 Cd and 4 Fe.", "The magnetic order is undecided, since the lowest states are too close to rank with confidence.", "Occupations of the d shells' natural orbitals, out of 1 for each spin, with U = 2.5 eV on Fe: Fe, majority 0.99 × 3, 0.98, 0.94 and minority 0.26, 0.24, 0.12, 0.11, 0.08.", "The electrons with a U may settle in several states, and this is the lowest that a search found in this cell.", "It has no gap, as the valence and conduction bands overlap, by at least 0.07 eV.", "With spin–orbit coupling it has no gap, as the valence and conduction bands overlap by at least 0.06 eV. Without it there is none, as they overlap by at least 0.07 eV. The two overlaps come from different k-points, so a change in them needn't all be the coupling's.", "The crystal comes out as a metal with its U, which suits insulators: a U favours moments, and an order of charges or orbitals that would open a gap can be missed."]}, "run_times": {"relaxation_and_ground_state": ["The learned potential PET-OMat, first guess at the structure, which DFT may not use (18 atoms): 11 s on 4 vCPUs (AMD EPYC).", "r²SCAN+U single point, 11 runs: from 12 s (18 atoms, 100 k-points, light settings) to 35 s (18 atoms, 75 k-points, spin-polarised) on 4 vCPUs, summing to 4.2 min.", "r²SCAN+U single point, 11 runs (spin-polarised): from 10 s (36 atoms, 75 k-points, light settings) to 77 s (36 atoms, 256 k-points) on 16 vCPUs (AMD EPYC), summing to 6.0 min.", "r²SCAN+U search for the lowest filling of the orbitals, 2 runs (spin-polarised, light settings): 12 s (18 atoms, 18 k-points) and 46 s (36 atoms, 9 k-points) on 4 vCPUs.", "r²SCAN+U relaxation, 4 runs (spin-polarised): from 28 s (18 atoms, 192 k-points, 6 steps) to 87 s (36 atoms, 90 k-points, 6 steps) on 16 vCPUs (AMD EPYC), summing to 3.5 min.", "r²SCAN+U single point with band energies, 2 runs (36 atoms, 256 k-points, spin-polarised): 40 s (bands at 11 k-points) and 1.7 min (bands at 60 k-points) on 16 vCPUs (AMD EPYC).", "r²SCAN+U single point with density of states (36 atoms, 75 k-points, 600-point k-mesh for the density of states, spin-polarised): 61 s on 16 vCPUs (AMD EPYC).", "r²SCAN+U+SOC single point with density of states (36 atoms, 75 k-points, 600-point k-mesh for the density of states): 1.9 min on 16 vCPUs (AMD EPYC).", "r²SCAN+U+SOC single point with band energies (36 atoms, 75 k-points, bands at 11 k-points): 56 s on 16 vCPUs (AMD EPYC).", "Together these used 4.5 vCPU-hours."]}}